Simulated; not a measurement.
{"formula": "KMnF6", "space_group": "P-1", "property": "magnetic ground state among collinear orders", "method": {"name": "r²SCAN+U (U = 1.7 eV on Mn)", "program": "dft", "known_error": "On oxides and halides with a U in our tests, it told rightly whether a magnet has a net moment or is an antiferromagnet in 158 of 184, missed measured ordered moments by 0.3 μB on average, and gave an order to 10 of 11 that really have none. Its competing phases and elements may have used any of our builds. Put on one zero, their energies agreed within 0.13 meV per atom in nine of ten, but about one magnetic run in fifty ended in another state."}, "notes": ["The moments are spins alone, and a site's is that within a sphere whose radius is about 0.4 of its atom's shortest bond.", "A label such as F2 counts that element's sites, in the structure's order.", "In our tests on five chlorides and bromides, the gap in r²SCAN with a U was up to 1.5 eV too narrow. We have tested no fluoride, whose gap may be several eV too narrow.", "With a U, an order of the d orbitals can distort a crystal far more than it really does."], "caution": "Some of these results are doubtful; see the notes after them.", "values": {"magnetic_order": "ferromagnetic", "kind_of_order_is_decided_in_this_method": true, "net_moment_μB_per_formula_unit": 2.0, "magnetisation_T": 0.22, "site_moments_μB": {"Mn": 1.89, "F2": -0.06, "F1": -0.03}, "list_of_orders_from_another_structure_or_filling": [{"order": "parallel spins", "energy_meV_per_magnetic_atom": 0}, {"order": "spins opposed in 1/3 of the Mn–Mn pairs at 4.82 Å and 2/3 at 6.35 Å", "energy_meV_per_magnetic_atom": 6.2}, {"order": "spins opposed in half of the Mn–Mn pairs at 4.82 Å and 2/3 at 6.35 Å", "energy_meV_per_magnetic_atom": 8.4}, {"order": "spins opposed in 2/3 of the Mn–Mn pairs at 4.82 Å and 2/3 at 6.35 Å", "energy_meV_per_magnetic_atom": 13.2}, {"order": "spins opposed in all of the Mn–Mn pairs at 4.82 Å and none at 6.35 Å", "energy_meV_per_magnetic_atom": 115}]}, "structure": {"cell": {"a": 4.747, "b": 4.813, "c": 4.879, "alpha": 98.17, "beta": 97.23, "gamma": 97.53}, "sites": [["K", "1a", 0, 0, 0], ["Mn", "1h", 0.5, 0.5, 0.5], ["F", "2i", 0.1932, 0.575, 0.2951], ["F", "2i", 0.2901, 0.2008, 0.5783], ["F", "2i", 0.422, 0.7136, 0.7998]], "relaxed_in": "r²SCAN+U (U = 1.7 eV on Mn)", "starting_structure": "a calculated one, made by putting other elements into a structure from the Materials Project or the Crystallography Open Database and relaxing it with the learned potential PET-OMat"}, "ground_state": {"method": "r²SCAN+U", "program": "dft", "energy_above_hull_meV_per_atom": 50}, "notes_on_the_results": {"notes": ["By their coarse meshes of k-points, the list's energies can be several meV off.", "The runs in the list of orders had another structure, spin state or filling of the orbitals than the ground state, so their energies don't measure the coupling of its spins.", "The crystal's relaxation began in space group R-3m with 8 atoms in the primitive cell, and didn't keep that symmetry.", "This is the lowest state found from 14 collinear starts. The list's distances and energies, per Mn, are from rougher runs with fewer k-points, on the structure to which parallel spins first relaxed. With the two compared states relaxed and with the full k-points, the best other state (spins opposed in half of the pairs at 4.82 Å and 2/3 at 6.35 Å) lies 3.1 meV per Mn higher. The best other state turns over less often than the simplest orders do, as with two layers up and two down, or unevenly, as with one spin in four. Against parallel spins, the lowest of the simplest lies at +16.1 meV per Mn with the full k-points. The list leaves out further states, from +30 up.", "Parallel spins gain 28 meV per Mn on leaving the crystal's symmetry, under which the electrons share a degenerate level's orbitals equally. That comes from filling some of those orbitals rather than others, together with the distortion, and mostly from the filling if the atoms hardly move.", "The electrons with a U may settle in several states, and this is the lowest that a search found in this cell. The orbitals with a U have less symmetry than the starting structure, and the atoms were free to follow."]}}